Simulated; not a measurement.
{"formula": "CaAu3Zn2", "space_group": "Cmcm", "property": "electric field gradients and quadrupole couplings", "method": {"name": "r²SCAN", "program": "our DFT code", "known_error": "These runs use's own PAW data, which differ from the ground state's."}, "notes": ["The gradients are for atoms at rest. Vzz is the tensor's principal value of largest size. A coupling is the size of eQVzz/h, for the isotope's tabulated quadrupole moment Q (Stone, IAEA, INDC(NDS)-0833, 2021). A site's number counts its element's sites in the structure's order.", "Spin–orbit coupling is left out, which can move the gradients at and beside Au. In our tests it moved some heavy elements' by next to nothing, and Bi's in Bi₂Se₃ by over half."], "caution": "Some of these results are doubtful; see the notes after them.", "values": {"sites": {"Ca": {"Vzz_1e21_V_per_m2": 1.89, "asymmetry": 0.17, "isotope": "43Ca", "quadrupole_coupling_size_MHz": 1.87, "highest_NQR_line_MHz": 0.399}, "Au1": {"Vzz_1e21_V_per_m2": 11.5, "asymmetry": 0.55, "Vzz_axis": "along b", "isotope": "197Au", "quadrupole_coupling_size_MHz": 152, "highest_NQR_line_MHz": 79.8}, "Au2": {"Vzz_1e21_V_per_m2": -17.6, "asymmetry": 0.96, "Vzz_axis": "at 31° to its shortest bond (to Zn)", "isotope": "197Au", "quadrupole_coupling_size_MHz": 233, "highest_NQR_line_MHz": 133}, "Zn": {"Vzz_1e21_V_per_m2": -3.5, "asymmetry": 0.03, "isotope": "67Zn", "quadrupole_coupling_size_MHz": 10.3, "highest_NQR_line_MHz": 3.1}}}, "structure": {"cell": {"a": 10.244, "b": 8.955, "c": 5.25}, "sites": [["Ca", "4c", 0, 0.2043, 0.25], ["Au", "4c", 0, 0.5581, 0.25], ["Au", "8g", 0.1871, 0.778, 0.25], ["Zn", "8e", 0.2765, 0, 0]], "relaxed_in": "r²SCAN", "starting_structure": "a calculated one from the Alexandria database"}, "ground_state": {"method": "r²SCAN", "program": "our DFT code", "energy_above_hull_meV_per_atom": 33, "magnetic_order": "none"}, "repeats": [{"of": "a calculation of field gradients", "report": ["Electric field gradients at Au, by VASP in r²SCAN, for the crystal at rest. Vzz is the tensor's principal value of largest size, in 10²¹ V/m², and η its asymmetry. C_Q is the size of eQVzz/h, for ¹⁹⁷Au, which has spin 3/2 and Q = +547 mb. Every atom is held where it was in our DFT code's calculation of the field gradients.", "Au1: Vzz = +13.1 along b and η = 0.67, so ¹⁹⁷Au has C_Q = 174 MHz and its NQR line at 93.2 MHz.", "Au2: Vzz = −20.3 at 31° to its shortest bond (to Zn) and η = 0.95, so ¹⁹⁷Au has C_Q = 269 MHz and its NQR line at 153 MHz.", "Of these sites Au2 counts, since its gradient is the largest.", "Vzz at other sites: Ca +1.84, Zn −3.30.", "Spin–orbit coupling is left out, which can move the gradients at and beside Au.", "The number of sites follows from the structure, which the repeat holds, so it isn't checked.", "In our repeats of about 150 crystals, VASP's gradients of over 10²¹ V/m² at Os to Hg differed in size from those of our DFT code by a median 19%, and were the larger four times in five."]}], "notes_on_the_results": {"notes": ["By Löwdin's projections in our DFT code, Au1's d orbitals hold 9.76 electrons, and dxy + dx²−y² − (dxz + dyz)/2 − dz² is −0.01, with z along the axis of Vzz; Au2's d orbitals hold 9.77 electrons, and dxy + dx²−y² − (dxz + dyz)/2 − dz² is +0.03, with z along the axis of Vzz. These counts move charge from anions to cations, so they compare only between sites with like neighbours, and to about 0.03 electron. A positive imbalance makes Vzz more positive, but uneven p orbitals, which aren't counted, often outweigh it.", "The gradient at Au1 and Au2 is less sure than the known error says. Those of linear gold(I) were 11 to 38% too small, and those of square-planar gold(III) up to 1.9 mm/s off, most of all where the measured one is near zero.", "At Ca and Zn, a coarser mesh of k-points may change the gradient by up to a quarter, or by 0.04 × 10²¹ V/m² where it is small.", "Where the asymmetry is near 1, Vzz's sign and axis say little."]}, "run_times": {"this_property": ["Our DFT code, r²SCAN single point with electric field gradients (12 atoms, 768 k-points): 83 s on 4 vCPUs (Intel Xeon).", "Our DFT code, r²SCAN single point with electric field gradients on a coarser k-mesh as a check (12 atoms, 360 k-points): 28 s on 4 vCPUs (Intel Xeon).", "Our DFT code, r²SCAN single point (12 atoms, 360 k-points): 39 s on 4 vCPUs (AMD EPYC).", "Together these used 10 vCPU-minutes."]}}